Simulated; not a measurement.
{"formula": "Mg2CdZnO4", "space_group": "I-42m", "property": "Pockels effect", "method": {"name": "r²SCAN perturbation theory for χ⁽²⁾, the Raman tensors, the Born charges and the vibrations at Γ, in a clamped cell at 0 K and at low optical frequency", "program": "The DFT code, with our own scripts for combining those by Veithen, Gonze and Ghosez's formula", "known_error": "In our tests on ten bulk crystals with gaps over 1.5 eV in r²SCAN, a main entry was typically 16% from the measured one and 0.6 to 1.3 times it, but three or four times off against films of AlN and GaN, and other entries were rougher."}, "notes": ["r is in Voigt's notation, with x, y and z along a, b and c. Symmetry gives the entries that aren't listed, and all change sign in the inverted crystal.", "Each largest value is over all polarisations of the light and directions of the field. The field's sense, which isn't given, is the one that makes r positive, and its parts' signs follow that.", "A field E changes the refractive index n by −n³rE/2.", "r²SCAN can make the gap of an oxide of Zn far too narrow and the electrons' response too large, as in our tests it made ZnO's d₃₃ three times what Zu et al. (arXiv:2304.14532) measured.", "The remaining notes are on the crystal's structure and ground state.", "The gap of an oxide of Zn, Cd, In or tetravalent Sn in r²SCAN is often half the real one."], "values": {"largest_r_pm_per_V": 2.61, "largest_n3r_pm_per_V": 18.4, "largest_n3r_over_the_permittivity_along_the_field_pm_per_V": 2.5, "of_the_largest_r": {"light_polarised": "at θ = 53° from z and φ = 45° from x", "field": "at θ = 59° from z and φ = 45° from x", "electrons_part_pm_per_V": 1.86, "ions_part_pm_per_V": 0.75, "clamped_permittivity_along_the_field": 7.39, "vibrations_that_give_most": [{"frequency_cm-1": 409, "part_pm_per_V": 0.7, "kinetic_energy": "82% on O"}, {"frequency_cm-1": 456, "part_pm_per_V": 0.2, "kinetic_energy": "56% on O and 43% on Mg"}, {"frequency_cm-1": 187, "part_pm_per_V": -0.17, "kinetic_energy": "60% on Zn, 23% on Mg and 16% on O"}]}, "r_pm_per_V": {"r41": -2.32, "r63": -2.12}, "electrons_parts_pm_per_V": {"r41": -1.63, "r63": -1.58}, "ions_parts_pm_per_V": {"r41": -0.69, "r63": -0.53}, "refractive_indices_for_light_polarised": {"across c": 1.928, "along c": 1.902}}, "structure": {"cell": {"a": 4.707, "c": 9.241}, "sites": [["Mg", "4d", 0, 0.5, 0.25], ["Cd", "2a", 0, 0, 0], ["Zn", "2b", 0, 0, 0.5], ["O", "8i", 0.2304, 0.2304, 0.3649]], "relaxed_in": "r²SCAN", "starting_structure": "a calculated one from the Alexandria database"}, "ground_state": {"method": "r²SCAN", "program": "dft", "energy_above_hull_meV_per_atom": 99, "magnetic_order": "none"}, "notes_on_the_results": {"notes": ["The electrons' response keeps r²SCAN's own gap, which is about 1.9 eV on its k-mesh, though a mesh can miss the band edges. The cell is clamped, as above its acoustic resonances, so the part that a piezoelectric strain adds is left out.", "The product n³r is largest for about the same light and field as r.", "The ratio of n³r to the clamped permittivity along the field is largest for about the same light and field as r."]}, "run_times": {"this_property": ["r²SCAN DFPT Raman tensors and χ⁽²⁾ with their ground state (8 atoms, 5×5×5 k-mesh, 7×7×7 k-mesh for the density and further k-points of its own for the field's response): 51 s on 16 vCPUs (AMD EPYC).", "r²SCAN DFPT Γ-point phonons, permittivity and Born charges with their ground state (8 atoms, 128 k-points, further k-points of its own for the field's response): 39 s on 4 vCPUs (AMD EPYC).", "Together these used 16 vCPU-minutes."]}}